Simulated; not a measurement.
{"formula": "NiAlON", "space_group": "P4/nmm", "property": "plasma frequency and Fermi velocity", "method": {"name": "r²SCAN", "program": "The DFT code and BoltzTraP2 26.3.1", "known_error": "In our tests on 28 metals, its plasma frequencies missed the measured ones by 13% in the median and were mostly too high, most of all in the magnets Fe and FeSn, at 1.7 and 2.6 times the measured."}, "notes": ["BoltzTraP2 interpolated the bands from 1456 irreducible k-points. The sums over the Fermi surface are at 300 K, without spin–orbit coupling. The plasma frequency is Drude's, unscreened. All electrons are taken to have one mean free path λ, which isn't calculated. Correlations that make electrons heavier are left out."], "caution": "Some of these results are doubtful; see the notes after them.", "values": {"plasma_frequency_eV": 1.37, "rms_fermi_velocity_1e5_m_per_s": 2.17, "resistivity_times_mean_free_path_1e-16_ohm_m2": 65.3, "lowest_plasma_frequency_eV": 0.72, "highest_plasma_frequency_eV": 1.6, "resistivity_times_mean_free_path_along_best_axis_1e-16_ohm_m2": 48.2, "resistivity_times_mean_free_path_along_worst_axis_1e-16_ohm_m2": 223}, "structure": {"origin_choice": 2, "cell": {"a": 3.656, "c": 6.091}, "sites": [["Ni", "2a", 0.75, 0.25, 0], ["Al", "2c", 0.25, 0.25, 0.3844], ["O", "2b", 0.75, 0.25, 0.5], ["N", "2c", 0.25, 0.25, 0.083]], "relaxed_in": "r²SCAN", "starting_structure": "a calculated one from the Open Quantum Materials Database"}, "ground_state": {"method": "r²SCAN", "program": "dft", "energy_above_hull_meV_per_atom": 332, "magnetic_order": "none"}, "notes_on_the_results": {"notes": ["The plasma frequency is 1.60 eV in the ab plane and 0.72 along c, with a root mean square of 1.37. On their own k-mesh, these sums have 0.16 states per eV and atom at the Fermi level.", "The resistivity times λ is 48.2 × 10⁻¹⁶ Ω m² in the ab plane and 223 along c, with a harmonic mean of 65.3.", "In this method it has few carriers, whose number rests on a slight overlap of the bands, so these figures are only rough.", "The remaining notes are on the crystal's structure and ground state.", "The ground state's bands, in r²SCAN, touch or overlap only slightly, and that functional can close a real gap."]}, "run_times": {"this_property": ["r²SCAN single point with band energies, 2 runs (8 atoms, 512 k-points): 10 s (bands at 105 k-points) and 17 s (bands at 250 k-points) on 4 vCPUs (AMD EPYC).", "r²SCAN single point with band energies, 5 runs (8 atoms, 512 k-points): from 6 s (bands at 320 k-points) to 12 s (bands at 1,456 k-points) on 16 vCPUs (AMD EPYC), summing to 40 s.", "BoltzTraP2, band interpolation and Boltzmann transport, 4 runs (8 atoms, 4 bands): from 4 s (250 irreducible k-points) to 14 s (1,456 irreducible k-points) on 4 vCPUs (AMD EPYC), summing to 31 s.", "Together these used 15 vCPU-minutes."]}}